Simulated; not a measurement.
{"formula": "KF", "space_group": "Fm-3m", "property": "a U for most anions' p and metals' d shells, and the gap", "method": {"name": "ACBN0, starting from the crystal as relaxed in r²SCAN", "program": "Octopus 16.4; Quantum ESPRESSO 7.5", "run_in": "PBEsol+U by ACBN0", "as_run": ["Octopus calculated a U, less its J, for each shell below, from its own orbitals and occupations by ACBN0, self-consistently in PBEsol, without spin or spin–orbit coupling and with no atom moved."], "by_quantity": ["band gap: PBEsol with ACBN0's U's"], "in_general": "ACBN0 gives most anions' p shells and most metals' filled or filling d shells a U, from their Hartree–Fock energy, self-consistently in PBEsol without spin–orbit coupling. Its orbitals aren't orthogonalised, which can change gaps by 1 eV. A magnet starts from its ground state's order, and its orbitals' states aren't searched. On 67 crystals, four magnetic, our tests missed measured gaps by 0.5 eV on average, and by up to 2.4. Octopus calculates the U's and the bands, and Quantum ESPRESSO checks the gap with the same U's. Our own scripts read the gaps from them."}, "notes": ["Octopus calculated a U, less its J, for each shell below, from its own orbitals and occupations by ACBN0, self-consistently in PBEsol, without spin or spin–orbit coupling and with no atom moved.", "Hubbard U: F 2p 10.12 eV. No other shell gets one. A state counts towards a U by its share on that shell, so the U is smaller, often by half, where the shell's band mixes with another.", "The band edges were sought on the k-mesh, and at the ground state's own edges and nearest valleys."], "structure": {"cell": {"a": 5.318}, "sites": [["K", "4a", 0, 0, 0], ["F", "4b", 0.5, 0.5, 0.5]], "relaxed_in": "r²SCAN", "starting_structure": "a measured one from the Crystallography Open Database"}, "values": {"band_gap_by_ACBN0_in_eV": 10.24, "mean_U_of_the_most_electronegative_anion's_p_shell_by_ACBN0_in_eV": 10.1}, "notes_on_the_results": {"notes": ["Band gap: those U's give 10.24 eV (Quantum ESPRESSO, which checks it, gives 10.23 eV). It is indirect, and the least direct one is 10.27 eV. In plain PBEsol, on the same structure, the gap is 6.14 eV."]}, "run_times": {"this_calculation": ["Octopus, PBEsol ACBN0 self-consistent DFT+U ground state with a second run without U (2 atoms, 4×4×4 k-mesh, 22×22×22 real-space grid): 36 s on 16 vCPUs (AMD EPYC)."]}}